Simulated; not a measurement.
{"material": "amorphous Ta₉₄Hf₆ oxide", "family": "amorphous high-κ oxides", "design": {"base": "Ta", "second": "Hf", "second_percent": 6, "third": null, "third_percent": 0, "fourth": null, "fourth_percent": 0, "nitrogen": 0}, "nominal_atomic_percent": {"Hf": 1.73, "O": 71.18, "Ta": 27.09}, "method": "One cell of this glass, which learned potentials quenched from the melt and DFT then relaxed. One cell's values scatter about the glass's. Springs kept the hot anions from pairing. So fast a quench leaves more disorder than a real glass has, and the composition may really crystallise or unmix. VASP then calculated the cells in r²SCAN+rVV10 at one k-point, without spin. A learned potential proposes how the ions follow a strain or a field, and directions in which it slides are pinned. That can leave one cell's modulus a fifth too high. The moduli are Voigt's averages, an upper bound. Neighbours are counted within 1.32 times the cation's usual distance to its three nearest anions, and their means are over the cations. The mean bond length averages each kind of bond's median. The formation energy is from the elements' crystals and molecules, with no correction. The electrons' responses are plain r²SCAN's. The spectrum is of independent electrons on a finer mesh, with the empty bands raised by HSE06's shift. Tauc's line is fitted where α is 30,000 to 200,000 per cm, and no gap is given where it ends well below the cells' lowest transitions. The index is at 633 nm, from ε∞ in a finite field, with that spectrum's dispersion.", "check_against_measurements": {"summary": "Against measurements on dense films and bulk glasses of oxides and oxynitrides, this method's mean error, and its root-mean-square error in a change, were: density 1% low and 5% (45 cases); Young's modulus 18% low and 21% (29 cases); index 1% high and 3% (34 cases); dielectric constant κ 3% low and 37% (76 cases); Tauc gap 13% low and 23% (31 cases, and 1 with no value). Over amorphous materials of all sorts, they were 1% high and 2% for 50 bond lengths, and 1% high and 13% for 53 coordination numbers. No formation energy or thermal conductivity was compared.", "properties": {"density": {"bar": "met", "least_change_taken_as_resolved": "12%"}, "Young's modulus": {"bar": "missed, with an error in a change of 21% (23% among films), against a bar of 11% and 64% for predicting no change", "least_change_taken_as_resolved": "26%"}, "refractive index": {"bar": "missed, with an error in a change of 4.1% among films, against a bar of 3.5% and 19% for predicting no change", "least_change_taken_as_resolved": "7%"}, "dielectric constant κ": {"bar": "missed, with an error in a change of 37% (45% among films), against a bar of 15% and 90% for predicting no change", "least_change_taken_as_resolved": "57%"}, "Tauc gap": {"bar": "missed, with an error in a change of 23%, against a bar of 9% and 39% for predicting no change", "least_change_taken_as_resolved": "26%"}, "mean bond length": {"bar": "missed, with an error in a change of 2.7% among films, against a bar of 2% and 22% for predicting no change", "least_change_taken_as_resolved": "4%"}, "mean coordination number": {"bar": "missed, with an error in a change of 13% (15% among films), against a bar of 10% and 69% for predicting no change", "least_change_taken_as_resolved": "17%"}}}, "atoms_in_the_cell": {"Hf": 2, "O": 69, "Ta": 26}, "density_g_per_cm3": 7.764, "youngs_modulus_gpa": 117.467, "mean_coordination": 5.786, "mean_bond_length_angstrom": 1.978, "formation_energy_ev_per_atom": -3.068, "static_dielectric_constant": 21.678, "refractive_index": 2.127, "tauc_gap_ev": 4.707, "bulk_modulus_gpa": 82.927, "shear_modulus_gpa": 46.469, "electronic_dielectric_constant": 4.337, "hse06_gap_between_levels_at_gamma_ev": 4.365, "failures": [], "structure_from_the_learned_potential": {"cubic_cell_side_angstrom": 11.054, "positions_angstrom": {"Hf": [[2.601, 0.668, 8.521], [1.014, 2.111, 10.808]], "O": [[8.001, 0.342, 1.563], [4.935, 10.195, 4.934], [3.692, 7.983, 6.291], [10.999, 8.603, 5.128], [2.79, 1.197, 3.978], [4.65, 2.682, 0.777], [2.102, 2.221, 1.402], [4.05, 5.541, 1.307], [2.454, 9.286, 4.221], [3.799, 7.276, 8.929], [3.81, 6.899, 3.324], [6.002, 7.36, 4.887], [10.643, 3.608, 10.567], [0.772, 9.893, 7.841], [7.761, 7.306, 9.532], [5.953, 8.815, 7.64], [8.762, 3.01, 1.41], [8.523, 1.286, 10.115], [9.745, 8.456, 7.848], [6.082, 6.343, 0.17], [3.536, 10.501, 7.064], [1.917, 3.642, 4.898], [2.665, 4.69, 7.656], [6.717, 3.578, 10.351], [5.047, 9.007, 2.708], [0.277, 1.408, 8.833], [9.073, 7.107, 4.035], [0.447, 11.041, 5.246], [10.383, 7.149, 10.318], [4.194, 5.377, 5.383], [1.253, 5.985, 4.17], [7.285, 6.512, 6.974], [8.743, 5.182, 10.66], [6.895, 7.279, 2.2], [8.888, 3.231, 8.492], [3.985, 8.325, 0.524], [2.306, 1.491, 6.56], [5.054, 1.973, 5.737], [10.623, 1.176, 0.829], [8.292, 8.974, 5.936], [2.388, 2.648, 9.342], [3.999, 0.025, 1.36], [1.621, 9.983, 1.828], [7.709, 9.896, 8.962], [4.275, 4.556, 9.846], [10.159, 10.542, 3.034], [3.79, 3.64, 3.118], [5.543, 1.174, 2.892], [8.307, 2.028, 3.724], [9.343, 0.25, 6.995], [9.434, 6.326, 1.554], [0.198, 7.937, 2.618], [1.91, 0.296, 10.461], [0.492, 5.175, 1.805], [5.496, 4.303, 7.368], [6.287, 10.335, 0.25], [8.355, 8.77, 0.561], [1.438, 5.508, 10.387], [10.759, 2.594, 6.272], [3.677, 10.034, 9.446], [7.375, 9.776, 3.369], [1.603, 8.64, 10.439], [7.013, 4.486, 4.774], [6.578, 4.34, 2.008], [11.023, 2.011, 3.48], [10.077, 9.978, 10.206], [1.049, 7.17, 8.167], [4.406, 1.641, 8.426], [9.574, 4.6, 3.655]], "Ta": [[9.591, 1.175, 2.346], [7.637, 8.223, 4.338], [7.795, 8.185, 7.94], [4.182, 8.88, 7.955], [9.934, 1.86, 7.757], [3.73, 1.866, 2.228], [2.956, 5.005, 4.078], [6.122, 10.632, 2.113], [1.029, 1.964, 5.006], [10.703, 5.453, 0.139], [6.057, 5.461, 6.0], [4.015, 3.469, 8.382], [0.648, 9.518, 3.463], [4.95, 7.22, 1.663], [8.169, 10.504, 10.634], [2.32, 6.105, 8.854], [10.508, 9.797, 6.468], [0.057, 8.668, 9.408], [2.794, 9.879, 0.351], [8.506, 3.214, 10.448], [7.954, 6.984, 0.467], [4.106, 8.522, 4.518], [3.913, 0.689, 5.527], [10.666, 6.191, 3.241], [7.991, 3.745, 3.185], [5.351, 4.384, 0.497]]}}, "structure_relaxed_by_dft": {"cubic_cell_side_angstrom": 10.966, "positions_angstrom": {"Hf": [[2.432, 0.547, 8.479], [1.082, 2.193, 10.718]], "O": [[7.931, 0.421, 1.394], [4.92, 10.24, 4.924], [3.623, 7.891, 6.229], [10.916, 8.481, 5.075], [2.798, 1.204, 4.026], [4.543, 2.689, 0.747], [2.068, 2.25, 1.466], [3.95, 5.499, 1.242], [2.441, 9.271, 4.214], [3.966, 7.064, 8.867], [3.777, 6.85, 3.333], [5.949, 7.355, 4.871], [10.541, 3.574, 10.461], [0.803, 9.801, 7.789], [7.663, 7.254, 9.445], [5.882, 8.738, 7.542], [8.693, 2.987, 1.341], [8.62, 1.287, 9.766], [9.714, 8.319, 7.784], [6.006, 6.306, 0.141], [3.472, 10.391, 7.004], [1.861, 3.61, 4.911], [2.681, 4.517, 7.484], [6.601, 3.466, 10.182], [5.029, 8.946, 2.719], [0.292, 1.347, 8.799], [8.979, 7.097, 3.965], [0.384, 10.931, 5.155], [10.304, 7.012, 10.129], [4.178, 5.354, 5.435], [1.229, 5.974, 4.231], [7.346, 6.49, 6.858], [8.642, 5.145, 10.577], [6.85, 7.238, 2.191], [8.826, 3.354, 8.385], [3.98, 8.277, 0.533], [2.16, 1.404, 6.557], [4.624, 2.295, 6.123], [10.569, 1.189, 0.761], [8.277, 8.959, 5.853], [2.372, 2.595, 9.174], [4.017, 0.039, 1.414], [1.626, 10.016, 1.89], [7.665, 9.839, 8.863], [4.179, 4.465, 9.593], [10.013, 10.453, 2.95], [3.784, 3.655, 3.162], [5.564, 1.281, 2.86], [8.217, 1.999, 3.64], [9.245, 0.201, 6.97], [9.391, 6.302, 1.516], [0.234, 7.889, 2.561], [1.915, 0.336, 10.465], [0.535, 5.145, 1.822], [5.624, 4.297, 7.407], [6.242, 10.23, 0.189], [8.336, 8.714, 0.539], [1.486, 5.334, 10.318], [10.565, 2.486, 6.303], [3.48, 9.812, 9.371], [7.346, 9.781, 3.269], [1.5, 8.547, 10.617], [6.898, 4.409, 4.704], [6.488, 4.322, 1.883], [10.928, 2.025, 3.433], [10.036, 9.859, 10.067], [1.312, 7.107, 8.24], [4.344, 1.432, 8.534], [9.438, 4.597, 3.572]], "Ta": [[9.542, 1.216, 2.289], [7.55, 8.212, 4.245], [7.743, 8.147, 7.857], [4.11, 8.698, 7.9], [9.739, 1.77, 7.876], [3.713, 1.902, 2.271], [2.921, 5.0, 4.136], [6.07, 10.613, 2.029], [0.909, 1.972, 5.046], [10.654, 5.394, 0.138], [6.056, 5.417, 5.992], [4.062, 3.208, 8.065], [0.614, 9.487, 3.441], [4.898, 7.148, 1.661], [8.201, 10.43, 10.537], [2.51, 5.829, 8.82], [10.38, 9.668, 6.408], [0.17, 8.525, 9.316], [2.77, 9.819, 0.392], [8.413, 3.229, 10.301], [7.889, 6.928, 0.445], [4.092, 8.523, 4.482], [3.839, 0.742, 5.596], [10.588, 6.171, 3.229], [7.856, 3.721, 3.1], [5.224, 4.371, 0.331]]}}, "run_times": ["melt and quench on the learned potential PET-MAD-S 1.6 (with VASP's single points, to correct its pressure), 6 runs (97 to 101 atoms): 2,884 to 8,053 s each on 4 vCPUs (AMD EPYC, Intel Xeon).", "r²SCAN+rVV10 relaxation in VASP, 6 runs (97 to 101 atoms): 621 to 2,046 s each on 16 vCPUs (AMD EPYC, Intel Xeon).", "r²SCAN response to a field in VASP, 4 runs (97 to 101 atoms): 1,898 to 3,683 s each on 16 vCPUs (AMD EPYC).", "r²SCAN+rVV10 force constants in VASP, 4 runs (97 to 101 atoms): 384 to 795 s each on 16 vCPUs (AMD EPYC).", "r²SCAN+rVV10 elastic constants in VASP, with no result: 801 s on 16 vCPUs (Intel Xeon).", "HSE06 levels in VASP, 4 runs (97 to 101 atoms): 240 to 319 s each on 16 vCPUs (AMD EPYC, Intel Xeon).", "r²SCAN optical spectrum in VASP, 4 runs (97 to 101 atoms): 452 to 1,069 s each on 16 vCPUs (AMD EPYC, Intel Xeon).", "r²SCAN+rVV10 elastic constants in VASP, 5 runs (97 to 101 atoms): 909 to 1,598 s each on 16 vCPUs (AMD EPYC)."]}